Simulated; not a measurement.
{"formula": "Ru3Al2Si3", "space_group": "P-1", "property": "Mössbauer parameters", "of": {"nucleus": "99Ru"}, "method": {"name": "r²SCAN", "program": "dft", "known_error": "In our tests its isomer shifts missed 11 measured ones by 0.06 mm/s on average, of a range of 1.9."}, "notes": ["The parameters are for atoms at rest. Velocities are for the γ ray of 89.4 keV. The coupling is eQVzz, for the excited level's tabulated quadrupole moment Q of +231 mb (Stone, IAEA, INDC(NDS)-0833, 2021). A site's number counts its element's sites in the structure's order.", "The isomer shift is against Ru metal, from the density at the nucleus by a straight line that is fitted to the measured shifts of 11 sites. Four of those are complex ions, which we calculated in salts of our own choice. We haven't compared this nucleus's calculated couplings with measured ones.", "The remaining notes are on the crystal's structure and ground state.", "In an intermetallic compound, boride, carbide or silicide of a transition metal, the gap in r²SCAN can be too wide as well as too narrow."], "structure": {"cell": {"a": 4.756, "b": 6.635, "c": 7.817, "alpha": 102.7, "beta": 106.35, "gamma": 100.59}, "sites": [["Ru", "2i", 0.0399, 0.2886, 0.4217], ["Ru", "2i", 0.1372, 0.32, 0.0571], ["Ru", "2i", 0.3683, 0.0269, 0.2343], ["Al", "2i", 0.048, 0.643, 0.2681], ["Al", "2i", 0.4219, 0.6749, 0.0592], ["Si", "2i", 0.1891, 0.9771, 0.8884], ["Si", "2i", 0.2657, 0.0253, 0.5227], ["Si", "2i", 0.4589, 0.5848, 0.6484]], "relaxed_in": "r²SCAN", "starting_structure": "a guess, made by putting other elements into another crystal's structure, and relaxing or resizing it with learned potentials"}, "values": {"sites": {"Ru1": {"isomer_shift_mm_per_s": -0.41, "quadrupole_coupling_mm_per_s": -0.21, "Vzz_1e21_V_per_m2": -2.71, "asymmetry": 0.17, "Vzz_axis": "at 72° to its shortest bond (to Si)"}, "Ru2": {"isomer_shift_mm_per_s": -0.31, "quadrupole_coupling_mm_per_s": -0.45, "Vzz_1e21_V_per_m2": -5.81, "asymmetry": 0.59, "Vzz_axis": "at 64° to its shortest bond (to Si)"}, "Ru3": {"isomer_shift_mm_per_s": -0.33, "quadrupole_coupling_mm_per_s": -0.25, "Vzz_1e21_V_per_m2": -3.2, "asymmetry": 0.35, "Vzz_axis": "at 63° to its shortest bond (to Si)"}}, "mean_isomer_shift_mm_per_s": -0.35}, "ground_state": {"method": "r²SCAN", "program": "dft", "energy_above_hull_meV_per_atom": 0, "magnetic_order": "none"}, "notes_on_the_results": {"notes": ["By Löwdin's projections, Ru1's d orbitals hold 7.55 electrons, and dxy + dx²−y² − (dxz + dyz)/2 − dz² is −0.05, with z along the axis of Vzz; Ru2's d orbitals hold 7.65 electrons, and dxy + dx²−y² − (dxz + dyz)/2 − dz² is −0.10, with z along the axis of Vzz; Ru3's d orbitals hold 7.57 electrons, and dxy + dx²−y² − (dxz + dyz)/2 − dz² is −0.07, with z along the axis of Vzz. These counts move charge from anions to cations, so they compare only between sites with like neighbours, and to about 0.03 electron. A positive imbalance makes Vzz more positive, but uneven p orbitals, which aren't counted, often outweigh it."]}, "run_times": {"this_property": ["r²SCAN single point with electric field gradients (16 atoms, 192 k-points): 7 s on 16 vCPUs (AMD EPYC).", "r²SCAN single point (16 atoms, 192 k-points): 19 s on 16 vCPUs (AMD EPYC).", "Together these used 6.9 vCPU-minutes."]}}